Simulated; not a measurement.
{"formula": "Ba2PtSn3", "space_group": "Pmm2", "property": "optical response and colour of a metal", "method": {"name": "r²SCAN", "program": "dft", "known_error": "In our tests on 21 metals, its reflectance near 633 nm missed the measured one by 4 percentage points in the median, but by 19 to 28 in copper, TiN and AuAl₂, and in an earlier test by 38 in VN."}, "notes": ["The spectrum is that of independent particles, without local fields or spin–orbit coupling. The free electrons' damping isn't calculated, but taken as 0.1 eV. The transitions between bands are smeared by 0.1 eV, and their lifetimes, which would smooth peaks and dips, are left out.", "A reflectance is a flat surface's at normal incidence, and the colour is that of its mirror reflection in daylight. They and ε are means over polarisations. The film is free-standing and has that mean ε, and the sunlight is AM1.5G. The sphere is far smaller than the wavelength, and a value for a range is a mean over photon energy. The dip is the lowest clear local minimum from 390 to 750 nm, and its place is only rough.", "The lowest plasmon is taken as the first energy at which ε₁ rises through zero with an ε₂ under 2, or under 5 if that zero is sharp. The strongest peak of energy loss can lie far higher. Over 8 eV ε₁ often grazes zero, so the plasmon can be many eV wide, and another zero could have counted. Its energy hasn't been tested against measurement."], "structure": {"cell": {"a": 4.703, "b": 5.1, "c": 8.296}, "sites": [["Ba", "1a", 0, 0, 0], ["Ba", "1c", 0.5, 0, 0.4732], ["Pt", "1b", 0, 0.5, 0.3078], ["Sn", "1b", 0, 0.5, 0.6246], ["Sn", "1d", 0.5, 0.5, 0.1685], ["Sn", "1d", 0.5, 0.5, 0.8227]], "relaxed_in": "r²SCAN", "starting_structure": "a calculated one from the Alexandria database"}, "values": {"unscreened_plasma_energy_of_free_electrons_eV": 2.63, "least_unscreened_plasma_energy_over_polarisations_eV": 2.03, "polarisation_of_plasmon_and_onset": "along a", "lowest_plasmon_eV": 10.84, "interband_onset_eV": null, "reflectance_percent": {"450 nm": 45, "550 nm": 47, "633 nm": 44, "650 nm": 44}, "permittivity_at_633_nm": {"ε1": 1.4, "ε2": 13}, "dip_in_reflectance": {"wavelength_nm": 490, "reflectance_percent": 42}, "interband_ε2": {"0.5 eV": 29, "0.75 eV": 21, "1 eV": 19, "1.25 eV": 19, "1.5 eV": 21, "2 eV": 13, "3 eV": 9.8, "5 eV": 6.4}, "colour_CIELAB": {"L*": 73, "a*": -1, "b*": 1, "C*": 2}, "sunlight_absorbed_by_an_opaque_piece_percent": 54, "daylight_through_a_10_nm_film_percent": 35, "width_of_hyperbolic_range_eV": 0.0, "absorption_of_a_small_sphere_in_water_um2_per_um3": {"400 to 700 nm": 15, "700 to 1350 nm": 5.0}, "mean_interband_ε2_from_800_to_2500_nm": 21}, "ground_state": {"method": "r²SCAN", "program": "dft", "energy_above_hull_meV_per_atom": 34, "magnetic_order": "none"}, "notes_on_the_results": {"notes": ["The free electrons' plasma energy is 2.63 eV (3.2 along a, 2.0 along b and 2.5 along c). The plasmon is given for light polarised along a, where the crystal conducts best. That polarisation's ε₁ first rises through zero at 0.59 eV, but with an ε₂ of 23 that is too damped to count as a plasmon. The lowest zero that is sharp, or has little loss, is the plasmon at 10.84 eV.", "For light polarised along a, the ε₂ of the transitions between bands is already over 1 at 0.3 eV, the lowest energy that is looked at, so no onset is given. A clear window, in which it stays under 1 just above the plasmon, is looked for only where the plasmon lies under 5 eV.", "At 633 nm, by axis, ε is 2.0 + 16i along a, 7.5 + 3.8i along b and −5.3 + 20i along c. Depending on the polarisation, it reflects 48% along a, 25% along b and 59% along c, a contrast of 34 points.", "The absorption of a small sphere of it in water has no strong, clear peak between 0.5 and 5 eV, but rises to 67 μm² per μm³ by 5 eV. The sphere's plasmon needs ε₁ near −3.5 and a small ε₂.", "From 1.47 eV to 6.20 eV, ε₁ is negative for one polarisation and positive for another, and that is the widest of several such stretches. But to count as hyperbolic it has to be larger in size than ε₂ in both, and no such range is 0.05 eV wide. Within that stretch it comes nearest at 3.12 eV, where ε is −4.5 + 9.4i along a, 7.1 + 8.4i along b and −3.0 + 10i along c."]}, "run_times": {"this_property": ["r²SCAN single point with independent-particle optics (6 atoms, 300 k-points, 75-point k-mesh for the optics, 110 bands, k·p interpolation between the k-points): 68 s on 4 vCPUs (AMD EPYC)."]}}